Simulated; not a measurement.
{"formula": "MnCr2GeS6", "space_group": "R3", "property": "band gap and magnetic moments under pressure", "method": {"name": "r²SCAN, from cells of slightly less and more volume with the shape and atoms relaxed, at 0 K", "program": "dft", "known_error": "In our tests of r²SCAN on nine mostly stiff crystals without moments, the gap's dE/d ln V was on average 1.0 eV from the measured one and its dE/dP 7 meV per GPa, though a soft crystal's error per GPa can be many times that, and those tests say nothing of a magnet's slopes."}, "notes": ["The remaining notes are on the crystal's structure and ground state.", "r²SCAN can choose the wrong magnetic order, or give one to a crystal that really has none."], "caution": "Some of these results are doubtful; see the notes after them.", "values": {"gap_slope_with_pressure_meV_per_GPa": 5.7, "gap_slope_with_log_volume_eV": -0.52, "least_direct_gap_slope_with_log_volume_eV": 0.98, "log_moment_slope_with_log_volume": 0.5, "hydrostatic_bulk_modulus_GPa": 91.7}, "structure": {"cell": {"a": 6.093, "c": 16.547}, "sites": [["Mn", "3a", 0, 0, 0], ["Cr", "3a", 0, 0, 0.197], ["Cr", "3a", 0, 0, 0.6993], ["Ge", "3a", 0, 0, 0.5057], ["S", "9b", 0.0404, 0.6852, 0.269], ["S", "9b", 0.0236, 0.3559, 0.7712]], "relaxed_in": "r²SCAN", "starting_structure": "a calculated one from the Alexandria database"}, "ground_state": {"method": "r²SCAN", "program": "dft", "energy_above_hull_meV_per_atom": 118, "band_gap_eV": 0.46, "magnetic_order": "ferrimagnetic"}, "notes_on_the_results": {"notes": ["With 2% less and more volume (steps of 0.02 in ln V), and the shape and atoms relaxed, in the same magnetic order, the pressure changes by +1.91 and −1.76 GPa, which is a bulk modulus of 91.7 GPa. Each 1% of volume changes a by 0.33% and c by 0.35%.", "The r²SCAN gap changes by +10 meV when squeezed and by −11 meV when stretched, so dE/d ln V is −0.52 eV and dE/dP is 5.7 meV per GPa.", "The least direct gap changes by −21 meV when squeezed and by +19 meV when stretched, so its dE/d ln V is 0.98 eV and its dE/dP is −10.7 meV per GPa.", "The integral of the spin density's size, which is 1.12 μB per atom, changes by −1.01% when squeezed and by +1.00% when stretched, so d ln m/d ln V is 0.50. The net moment doesn't change.", "A slope of under 1 eV in the volume is within the method's error, so even its sign is unsure.", "The remaining notes are on the crystal's structure and ground state.", "Without a U, the gap in r²SCAN of a compound with moments on an open d shell can be several times too narrow."]}, "run_times": {"this_property": ["r²SCAN relaxation in a fixed cell, 5 runs (10 atoms, 6×6×6 k-mesh, spin-polarised): from 12 s (1 step) to 30 s (5 steps) on 16 vCPUs (AMD EPYC), summing to 97 s.", "r²SCAN single point with band energies, 3 runs (10 atoms, 6×6×6 k-mesh, bands at 35 k-points, spin-polarised): 9 to 12 s each on 16 vCPUs (AMD EPYC), summing to 32 s.", "Together these used 34 vCPU-minutes."]}}